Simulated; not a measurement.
{"subject": "Diffusion of one Cu adatom on Ir(111) under 3% of biaxial compression", "series": ["Adatoms on Ir(111) under 3% of biaxial compression, in which the adatom changes", "Cu adatoms on Ir(111), under strain, in which the biaxial strain changes"], "substrate": "The cell has Ir₆₄ and one adatom, in 10.52 × 10.52 Å at 60°, and is 22.1 Å high. It was cut from the fcc crystal (a = 3.834 Å in r²SCAN+rVV10), with close-packed rows along x, and its lowest 32 atoms are held. The clean slab was relaxed in each semilocal method, also from one random shake, which found nothing lower by over 0.02 eV. No other reconstruction was tried, whatever the real face does.", "method": {"r²SCAN+rVV10": "Plane-wave PAW in the DFT code, with a cutoff of 570 eV (the middle of a smooth one), 3 × 3 k-points centred on Γ, Gaussian smearing of 0.15 eV extrapolated to zero, and a dipole correction. Sites and saddles were run without spin, unless a test of each found a lower magnetic state. Each site and saddle is converged to 0.03 eV/Å on DFT's own forces, and each saddle's DFT curvature along its path is negative or nearly zero, unless a doubt says otherwise. Forces had an SCF tolerance of 1e-6 eV an atom, which is looser than the default. Each energy had the default, and the program's search for lower electronic states.", "PBEsol": "Converged in the same way at its own lattice constant (-0.1%), with a cutoff of 420 eV. Its points began at r²SCAN+rVV10's, and it had no search of its own for other sites or paths.", "RPBE": "Converged in the same way at its own lattice constant (+1.4%), with a cutoff of 420 eV. Its points began at r²SCAN+rVV10's, and it had no search of its own for other sites or paths.", "search": "The learned potential PET-MAD-S v1.6.0 and then PET-OMAD-S v1.0.0, corrected to this case's 11 r²SCAN+rVV10 points, proposed the structures. From 6 unlike places it found 2 sites and traced 2 paths between sites, and 4 exchanges with one surface atom, of which DFT followed the lowest if it came within about 0.6 eV of the hops. Every energy here is DFT's, but which sites a saddle joins, and the stability of each point in other directions, rest on that corrected potential. An exchange that DFT didn't follow can still end far below the adatom's lowest site.", "left_out": "The energies have no zero-point or thermal part, and no spin–orbit coupling. The cell is neutral, and the surface has no defects but those named."}, "known_errors": ["No measurement on a strained, capped, alloyed or partly covered metal was compared. Against 87 measured barriers on flat faces, mostly of metals, r²SCAN+rVV10's median error is 26% (0.08 eV), more often too high than too low, which misses our mark of 20%. Between cases that share an adatom or a substrate and differ by over 0.1 eV, it has the right order in 169 of 186 pairs, with a mean error of 47% of the mean difference. The measurements have errors too, and those of different laboratories sometimes differ severalfold. On the 67 that all three have, the median errors are 25% in r²SCAN+rVV10, 26% in PBEsol and 19% in RPBE.", "Against 26 measured adsorption energies of metal atoms, nearly all on metals, r²SCAN+rVV10's median error is 26% (0.53 eV; always guessing the measured median gives 15%), and it binds too strongly in 21. That misses our mark of 10%.", "A harder search from other starts, begun on another potential, was made for 24 random cases of this sort. It changed none of 31 barriers by over 0.03 eV, and 2 more had a value in only one of the searches. Rearranged structures are only met by chance, and it met one over 0.1 eV below the usual search's lowest in 1 of those cases. In one its lowest site was 1.6 eV (20%) higher.", "In 15 random cases on flat metals, two more layers with a finer k-mesh and more vacuum changed barriers by a mean of 0.01 eV (2% of their mean size) and at most 0.03 eV, and adsorption energies by a mean of 0.04 eV (1% or less of their mean size) and at most 0.14 eV. In 1 case the larger cell gave no barrier. In one more the two cells' lowest sites were unlike structures, 2.8 eV apart.", "In 11 random cases on flat metals, a wider cell changed barriers by a mean of 0.01 eV (3% of their mean size) and at most 0.07 eV, and adsorption energies by a mean of 0.04 eV (1% of their mean size) and at most 0.11 eV. In one more the two cells' lowest sites were unlike structures, 1.1 eV apart."], "meanings": "An adsorption energy is from the clean slab and the free atom, and is negative where the atom binds. A barrier for hopping is the highest saddle on the lowest route that was found from the adatom's lowest site to a copy of it, less that site's energy. A structure counts as rearranged, and not as a site, if an atom of the slab has left its place, or if the adatom lies over 2 Å below where it would touch the slab from above (by covalent radii).", "energies_eV": {"barrier for hopping, in the easiest direction": {"r²SCAN+rVV10": 0.151, "PBEsol": 0.149, "RPBE": 0.124}, "adsorption energy": {"r²SCAN+rVV10": -3.574, "PBEsol": -3.484, "RPBE": -2.679}}, "agreement_between_methods": ["The barrier for hopping spans 0.027 eV among these 3 methods, or 19% of their mean size.", "The adsorption energy spans 0.895 eV among these 3 methods, or 28% of their mean size.", "They agree on the sign of each energy that more than one of them gives."], "rates_per_second": {"about": "At 25, 100, 250 and 400 °C, for crossing one copy of that saddle from the site that its barrier counts from, by transition-state theory with no tunnelling or recrossing. Every method takes r²SCAN+rVV10's prefactors, which treat the adatom alone, on a held slab, as a quantum harmonic oscillator. The prefactors haven't been checked against measurements, and an error of 0.1 eV in a barrier changes a rate 49-fold at 25 °C and 5.6-fold at 400 °C.", "hopping, in the easiest direction": {"prefactor": "2.2e12, 2.2e12, 2.2e12, 2.2e12 (from vibrations of 2.8, 2.8 and 6.4 THz at the site, and 3.6 and 6.4 THz across the saddle)", "note": "The barrier is under 3 kT from 250 °C in RPBE, and from 400 °C in r²SCAN+rVV10 and PBEsol. The motion is then no longer by separate hops, and the rate is only a scale.", "r²SCAN+rVV10": "6.1e9, 2.0e10, 7.6e10, 1.6e11", "PBEsol": "6.6e9, 2.1e10, 7.9e10, 1.7e11", "RPBE": "1.7e10, 4.6e10, 1.4e11, 2.6e11", "fastest_over_slowest": "2.9, 2.3, 1.8, 1.6"}}, "routes_in_r²SCAN+rVV10": {"barrier for hopping, in the easiest direction": "Routes of this height span the whole plane. On the corrected potential one of them has 2 moves, of 1.5 and 1.5 Å, and advances by (1.3, 2.3) Å."}, "sites_and_saddles_in_r²SCAN+rVV10": {"lowest site": {"place": "an fcc hollow (above no atom of the second layer)", "nearest_neighbours_A": "3 Ir at 2.49", "height_over_the_clean_slab's_outermost_atom_A": 1.98, "most_displaced_atom_of_the_slab": "Ir, by 0.03 Å", "adatom's_Bader_charge_e": 0.32, "adatom's_Hirshfeld_moment_muB": 0.0, "change_in_the_work_function_eV": -0.68, "atoms_around_the_adatom_A": "Cu 0.00 0.00 0.00; Ir -1.34 -0.77 -1.96; Ir 0.00 1.54 -1.96; Ir 1.34 -0.77 -1.96; Ir -2.64 1.52 -1.97; Ir 0.00 -3.05 -1.97; Ir 2.64 1.52 -1.97"}, "saddle of the hop": {"energy_over_the_lowest_site_eV": 0.151, "place": "a bridge", "nearest_neighbours_A": "2 Ir at 2.43", "height_over_the_clean_slab's_outermost_atom_A": 2.02, "most_displaced_atom_of_the_slab": "Ir, by 0.04 Å", "adatom's_Bader_charge_e": 0.32, "adatom's_Hirshfeld_moment_muB": 0.0, "change_in_the_work_function_eV": -0.69, "adatom's_rough_share_of_the_motion_along_the_path": 0.99, "atoms_around_the_adatom_A": "Cu 0.00 0.00 0.00; Ir -1.35 0.04 -2.01; Ir 1.35 0.04 -2.01; Ir 0.00 -2.24 -1.98; Ir 0.00 2.31 -1.99; Ir -2.64 -2.25 -2.02; Ir 2.64 -2.25 -2.02; Ir -2.64 2.32 -2.01; Ir 2.64 2.32 -2.01"}, "other site 1": {"energy_over_the_lowest_site_eV": 0.037, "place": "an hcp hollow (above an atom of the second layer)", "nearest_neighbours_A": "3 Ir at 2.50", "height_over_the_clean_slab's_outermost_atom_A": 1.98, "most_displaced_atom_of_the_slab": "Ir, by 0.03 Å", "adatom's_Bader_charge_e": 0.32, "adatom's_Hirshfeld_moment_muB": 0.0, "change_in_the_work_function_eV": -0.67, "atoms_around_the_adatom_A": "Cu 0.00 0.00 0.00; Ir 1.34 0.77 -1.96; Ir -1.34 0.77 -1.96; Ir 0.00 -1.55 -1.96; Ir 0.00 3.04 -1.98; Ir 2.64 -1.52 -1.98; Ir -2.64 -1.52 -1.98; Ir 0.00 0.00 -4.19"}}, "clean_surface": {"work_function_eV": {"r²SCAN+rVV10": 5.63, "PBEsol": 5.61, "RPBE": 5.35}, "top_layer's_d_band_centre_from_the_Fermi_level_eV": {"r²SCAN+rVV10": {"Ir": -2.58}}}, "free_atom": {"moment_muB": {"r²SCAN+rVV10": 1.0, "PBEsol": 1.0, "RPBE": 1.0}}, "run_times": ["r²SCAN+rVV10 relaxation of a bulk metal in the DFT code (1 atoms): 12 s on 8 vCPUs (AMD EPYC).", "r²SCAN+rVV10 relaxation of a clean slab (64 atoms): 561 s on 16 vCPUs (AMD EPYC).", "search for sites and paths on the learned potential PET-MAD-S v1.6.0 (65 atoms): 341 s on 8 vCPUs (AMD EPYC).", "r²SCAN+rVV10 single points that steer the search in the DFT code, 2 runs (65 atoms): 60 to 454 s each on 16 vCPUs (AMD EPYC, Intel Xeon 6975P-C).", "search for sites and paths on the learned potential PET-OMAD-S v1.0.0, corrected to the DFT points so far, 2 runs (65 atoms): 126 to 186 s each on 8 vCPUs (AMD EPYC).", "r²SCAN+rVV10 points that settle a minimum, and its search for lower states, in the DFT code, 2 runs (65 atoms): 560 to 849 s each on 16 vCPUs (AMD EPYC, Intel Xeon).", "r²SCAN+rVV10 points that settle a saddle, and its search for lower states, in the DFT code (65 atoms): 975 s on 16 vCPUs (AMD EPYC).", "r²SCAN+rVV10 single point of a clean slab, with the search for lower states, in the DFT code (64 atoms): 1,066 s on 16 vCPUs (Intel Xeon).", "r²SCAN+rVV10 states of a free atom in the DFT code (1 atoms): 40 s on 8 vCPUs (AMD EPYC).", "r²SCAN+rVV10 single points for the adatom's vibrations in the DFT code, 2 runs (65 atoms): 250 to 419 s each on 16 vCPUs (AMD EPYC, Intel Xeon).", "PBEsol relaxation of a bulk metal in the DFT code (1 atoms): 8 s on 8 vCPUs (AMD EPYC).", "PBEsol relaxation of a clean slab, 2 runs (64 atoms): 25 to 259 s each on 16 vCPUs (AMD EPYC, Intel Xeon).", "PBEsol single point of a clean slab, with the search for lower states, in the DFT code (64 atoms): 249 s on 16 vCPUs (Intel Xeon).", "PBEsol states of a free atom in the DFT code (1 atoms): 11 s on 8 vCPUs (AMD EPYC).", "PBEsol points that settle a minimum, and its search for lower states, in the DFT code, 2 runs (65 atoms): 214 to 324 s each on 16 vCPUs (AMD EPYC).", "PBEsol points that settle a saddle, and its search for lower states, in the DFT code (65 atoms): 384 s on 16 vCPUs (AMD EPYC 9755).", "RPBE relaxation of a bulk metal in the DFT code (1 atoms): 9 s on 8 vCPUs (AMD EPYC).", "RPBE relaxation of a clean slab, 2 runs (64 atoms): 38 to 451 s each on 16 vCPUs (Intel Xeon).", "RPBE single point of a clean slab, with the search for lower states, in the DFT code (64 atoms): 300 s on 16 vCPUs (AMD EPYC).", "RPBE states of a free atom in the DFT code (1 atoms): 11 s on 8 vCPUs (AMD EPYC).", "RPBE points that settle a minimum, and its search for lower states, in the DFT code, 2 runs (65 atoms): 283 to 355 s each on 16 vCPUs (AMD EPYC, AMD EPYC 9755).", "RPBE points that settle a saddle, and its search for lower states, in the DFT code (65 atoms): 458 s on 16 vCPUs (AMD EPYC 9755)."]}